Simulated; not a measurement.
{"step": "CH3CH2OH* → CH3CHOH* + H*", "covered_by": "acac*, 3 in the cell, or 1.9 a nm²", "abbreviations": {"acac": "acetylacetonate, C5H7O2"}, "face": "Rh(111)", "about": "Part of a network of reactions for the thermal atomic layer deposition of Rh on itself. The slab was cut from the crystal at rev-vdW-DF2's lattice (a = 3.811 Å), and is 6.6 Å thick, with its lowest 50% of atoms held. In rev-vdW-DF2's tests of this slab with Cl, CO and an adatom, a finer k-mesh than the energies' moved an energy of adsorption by up to 0.01 eV (0.6%), a wider cell (where the site was the same) by 0.04 eV (2.1%), and more held layers by 0.06 eV (3.0%), where the percentages are of those energies' mean size. The clean slab has no moment in rev-vdW-DF2, but r²SCAN+rVV10 has a magnetic state that is 3 meV an atom lower, which isn't used.", "method": "Plane-wave PAW DFT in our DFT code. rev-vdW-DF2 made the structures and vibrations, from starts that learned potentials proposed, and r²SCAN+rVV10, optB88-vdW and RPBE are single points on those structures. optB88-vdW is close kin to rev-vdW-DF2, so their agreement shows little. RPBE has no dispersion, so it binds large fragments too weakly, to the slab and to each other. A star marks what is adsorbed. Energies are electronic, with no zero-point energy unless they say so. PET-MAD ran with D3 dispersion. The slab is Rh100, with its lowest 50 atoms held, in a cell of 1.57 nm² by 25 Å, with a dipole correction. Its k-mesh is 2×2 shifted for structures and 3×3 for energies, which are extrapolated from a Gaussian smearing of 0.2 eV. Each energy had a search for lower electronic states. rev-vdW-DF2's also tested for a magnet, and the other methods have spin only where it found one. In a bond or a structure the slab's atoms are marked (s) and the layer's (l), and z is from the slab's highest atom under the layer alone. Atoms count as bonded within 1.22 times the sum of their covalent radii plus 0.1 Å, and hollows of different stacking aren't told apart. Wavenumbers are with the slab held still, so by the reduced mass the stretch of a bond to one of its atoms is too low, by up to about half where that atom is much the lighter. The layer is held still too, so the stretch of a heavy atom's bond to one of its light atoms can be several times too low. The layer's copies are spectators, and whatever the equation names is added to them. Every structure has that same count, which stay whole on the slab but are arranged anew, and its energy is taken against the layer alone, as its own search arranged it, which needn't be the lowest way. What is added can squeeze the spectators into the rest of a small cell, which can cost more than on a wide face at this coverage. Only a metal atom that is added, bare or in a complex, may bond to spectators, and not if one of its ligands is their like. Any other bond to one counts as another species, and so as another step. Whether such a layer would form, or last at a process's temperature, isn't tested here. Each reactant and product is at its lowest found, in a cell of its own with the whole layer.", "the_layer_alone_in_rev-vdW-DF2": {"copies_by_their_bonds": {"C to 1 Rh (×3); O to 1 Rh; O to 2 Rh": 3}}, "search": "The learned potential PET-MAD began 18 scans and 40 guesses with the bonds half made, tried tops in 64 further arrangements of the spectators, and refined the lowest. DFT tried 3 of its lowest paths, and a lower one may exist. Moves between sites, of the spectators too, are taken to be faster than the step.", "known_errors": ["Against 15 barriers of small molecules on Ru, Rh, Ir and NiAl, derived from measurements (three are those of functionals that match molecular beams, one of them RPBE), the mean absolute error was 0.41 eV (46% of the mean size) in rev-vdW-DF2, 0.50 (55%) in r²SCAN+rVV10, 0.35 (39%) in optB88-vdW and 0.16 (18%) in RPBE. On average rev-vdW-DF2 put the 7 from the gas 0.56 eV (77%) too low, the 5 splittings on the surface 0.29 eV (31%) too low and the 3 recombinations 0.28 eV (22%) too high. In rev-vdW-DF2, 29 differences between them of over 0.2 eV (0.87 on average) were 58% off, and 86% had the right sign. So rev-vdW-DF2 missed our pass mark (0.2 eV and 25%, with differences under 50% off and 85% right in sign). RPBE met it. Trends between faces are barely tested. No measured case had a halogen, a precursor or a large ligand, or was on Mo or a silicide.", "That check is of clean faces. Among spectators only two values were checked, water's binding among O on Ru and CO's barrier to burning among O on Rh (with 0.44 of a layer, against the measured 0.5), and the mean absolute error was 0.18 eV (20% of the mean size) in rev-vdW-DF2, 0.33 (37%) in r²SCAN+rVV10, 0.18 (21%) in optB88-vdW and 0.27 (30%) in RPBE. These are too few for a pass.", "A lower arrangement may exist. A fragment that is no step's reactant has seldom had such a start.", "Of 161 random states and tops on covered faces, a search twice as long from another seed found one lower by over 0.1 eV for 29 (18%), by 1.12 eV at most, and only a higher one for 25. It found one for 1 of the 2 that had none.", "In 14 random cases with no spin in the narrower cells, VASP's r²SCAN+rVV10 gave the saddles' heights over their two ends within 0.008 eV of this program's on average (1.0% of their mean size), and 0.04 eV at worst."], "outcome": "The top is a saddle that was converged on DFT's forces, with a negative curvature along its mode. DFT relaxations from its two sides gave the structures before and after it. Those could stop at 0.05 eV/Å, so either may be a shelf and no true minimum.", "top_above_the_reactants_eV": {"covered": {"rev-vdW-DF2": 0.83, "r²SCAN+rVV10": 0.88, "optB88-vdW": 0.96, "RPBE": 1.03, "range": "0.20 eV, 22% of their mean size (0.13 eV without RPBE)"}, "clean": {"rev-vdW-DF2": 0.68, "r²SCAN+rVV10": 0.71, "optB88-vdW": 0.77, "RPBE": 0.73}}, "top_above_the_free_molecule_eV": {"covered": {"rev-vdW-DF2": -0.08, "r²SCAN+rVV10": -0.24, "optB88-vdW": -0.05, "RPBE": 1.18, "range": "1.42 eV, 366% of their mean size (0.19 eV without RPBE)", "signs": "differ, but only by RPBE's"}, "clean": {"rev-vdW-DF2": -0.08, "r²SCAN+rVV10": -0.24, "optB88-vdW": -0.04, "RPBE": 0.78}}, "top_above_the_products_eV": {"covered": {"rev-vdW-DF2": 0.61, "r²SCAN+rVV10": 0.68, "optB88-vdW": 0.64, "RPBE": 0.53, "range": "0.15 eV, 24% of their mean size (0.07 eV without RPBE)"}, "clean": {"rev-vdW-DF2": 0.81, "r²SCAN+rVV10": 0.94, "optB88-vdW": 0.81, "RPBE": 0.61}}, "reaction_energy_eV": {"covered": {"rev-vdW-DF2": 0.22, "r²SCAN+rVV10": 0.21, "optB88-vdW": 0.32, "RPBE": 0.5, "range": "0.29 eV, 93% of their mean size (0.11 eV without RPBE)", "signs": "agree"}, "clean": {"rev-vdW-DF2": -0.14, "r²SCAN+rVV10": -0.23, "optB88-vdW": -0.05, "RPBE": 0.11}}, "rise_of_the_top_from_the_clean_face_eV": {"rev-vdW-DF2": -0.01, "r²SCAN+rVV10": 0.0, "optB88-vdW": -0.01, "RPBE": 0.41, "range": "0.42 eV, 391% of their mean size (0.01 eV without RPBE)", "signs": "too near zero to tell"}, "rates": {"about": "By transition-state theory, at kT/h over the highest in free energy of the top and the two sides, with no tunnelling, diffusion or count of equivalent paths. Where two fragments meet, a constant is per site, and is to be multiplied by both coverages. The adsorbate's atoms vibrate harmonically on a rigid slab, with imaginary modes and those under 50 cm⁻¹ raised to that, which understates the entropy of what is loosely bound. They leave out the layer's own vibrations and the entropy of its arrangements.", "°C": [200, 300, 400], "forward": {"rev-vdW-DF2_zero_point_change_to_the_top_eV": -0.18, "rev-vdW-DF2_prefactor_over_the_top_at_300_°C_per_s": "2.1e+12", "log10_rate_constant_per_s": {"rev-vdW-DF2": [5.3, 6.6, 7.5], "r²SCAN+rVV10": [4.8, 6.2, 7.2], "optB88-vdW": [3.9, 5.5, 6.5], "RPBE": [3.2, 4.9, 6.0], "range": [2.1, 1.7, 1.5], "range_without_RPBE": [1.4, 1.1, 1.0]}}, "backward": {"rev-vdW-DF2_zero_point_change_to_the_top_eV": -0.01, "rev-vdW-DF2_prefactor_over_the_top_at_300_°C_per_s": "2.2e+13", "log10_rate_constant_per_s": {"rev-vdW-DF2": [7.0, 8.1, 9.0], "r²SCAN+rVV10": [6.2, 7.5, 8.4], "optB88-vdW": [6.6, 7.8, 8.7], "RPBE": [7.8, 8.8, 9.5], "range": [1.6, 1.3, 1.1], "range_without_RPBE": [0.8, 0.6, 0.6]}}, "from_the_gas": {"about": "Of an ideal gas that is trapped at every collision, and then either leaves or takes this step, on 15 sites a nm². It assumes a free way to where the path begins, which may be a ready hole in the layer, so the real chance may be orders of magnitude lower.", "collisions_per_site_and_s_at_10_Pa": [12000.0, 11000.0, 10000.0], "log10_chance_per_collision_if_the_way_in_is_free": {"rev-vdW-DF2": [-2.7, -3.0, -3.1], "r²SCAN+rVV10": [-1.2, -1.7, -2.0], "optB88-vdW": [-3.1, -3.3, -3.4], "RPBE": [-16.2, -14.1, -12.6], "range": [15.0, 12.4, 10.6], "range_without_RPBE": [1.9, 1.6, 1.4]}}}, "in_rev-vdW-DF2": {"apart": {"CH3CH2OH*": "O to 1 Rh", "CH3CHOH*": "C to 1 Rh; O to 1 Rh", "H*": "H to 3 Rh"}, "along_the_path": {"before": {"eV_against_the_top_on_the_structures_mesh": -0.71, "parting_C5–H6_Å": 1.11, "bonded": "O to 1 Rh"}, "top": {"eV_against_the_top_on_the_structures_mesh": 0.0, "parting_C5–H6_Å": 1.51, "bonded": "C to 1 Rh; H to 1 Rh; O to 1 Rh"}, "after": {"eV_against_the_top_on_the_structures_mesh": -0.62, "parting_C5–H6_Å": 2.43, "bonded": "C to 1 Rh; H to 3 Rh; O to 1 Rh"}}, "at_the_top": {"bonds_to_the_slab_Å": {"C5–Rh(s)": [2.3], "H6–Rh(s)": [1.67], "O8–Rh(s)": [2.29]}, "own_bonds_Å": {"C1–H2": 1.1, "C1–H3": 1.1, "C1–H4": 1.1, "C1–C5": 1.51, "C5–H7": 1.1, "C5–O8": 1.43, "O8–H9": 1.0}, "bader_charge_e": 0.05, "bader_charges_e": {"C1": 0.02, "H2": 0.01, "H3": 0.0, "H4": 0.06, "C5": 0.35, "H6": -0.01, "H7": 0.06, "O8": -1.05, "H9": 0.59}, "work_function_eV": {"the_layer_alone": 4.37, "with_it": 4.2}, "wavenumbers_cm-1": "903i 95 108 155 200 249 253 373 460 576 756 817 919 1026 1051 1093 1247 1335 1345 1428 1434 1710 2927 2965 2998 3019 3229", "to_the_nearest_spectators_Å": ["H9–O(l) 2.00", "H4–O(l) 2.49", "H3–H(l) 2.72"], "structure_Å": "C1 0.00 0.00 3.27; H2 0.53 -0.15 4.23; H3 -0.85 -0.70 3.23; H4 -0.39 1.03 3.23; C5 0.96 -0.21 2.12; H6 -0.18 -0.25 1.13; H7 1.80 0.50 2.17; O8 1.54 -1.51 2.07; H9 0.86 -2.22 2.20; Rh(s) 0.74 0.49 -0.06; Rh(s) 2.06 -1.81 -0.14; O(l) 0.00 -4.01 1.90; O(l) -0.40 3.15 1.92; H(l) -3.01 0.80 2.52"}}, "notes": ["Some of the clean face's values are from a cell of another width.", "In RPBE the reactant lies above the free molecule at this structure, so barriers and rates from that state mean little there."], "doubts": ["The barrier to getting through the layer from the gas has no estimate here, and may be what limits this step."], "run_times": ["a search for a fragment's layers with the learned potential PET-MAD (226 atoms): 5,466 s on 16 vCPUs (AMD EPYC).", "anneals by molecular dynamics, and relaxations with a learned potential, and not DFT (142 atoms): 129 s on one shared H100.", "relaxations with a learned potential, and not DFT (142 atoms): 2 s on one shared H100.", "rev-vdW-DF2 relaxation of a slab in our DFT code, 4 runs (142 atoms): 173 to 250 s each on 16 vCPUs (AMD EPYC).", "a run of our DFT code that needed more memory (142 atoms): 953 s on 16 vCPUs (AMD EPYC).", "rev-vdW-DF2 single point on a slab in our DFT code, with a search for lower electronic states (142 atoms): 484 s on 32 vCPUs (AMD EPYC).", "a search for a fragment's poses with the learned potential PET-MAD (109 atoms): 846 s on 16 vCPUs (AMD EPYC).", "a search for a step's saddles with the learned potential PET-MAD, 2 runs (109 to 151 atoms): 1,495 to 2,723 s each on 16 vCPUs (AMD EPYC, Intel Xeon).", "a search for a fragment's poses among spectators with the learned potential PET-MAD (151 atoms): 757 s on 16 vCPUs (Intel Xeon).", "rev-vdW-DF2 search for a saddle and its ends in our DFT code, with the learned potential PET-MAD choosing the steps (151 atoms): 2,183 s on 16 vCPUs (Intel Xeon).", "rev-vdW-DF2 single point on a slab in our DFT code, with a search for lower electronic states, 3 runs (142 to 151 atoms): 87 to 1,391 s each on 16 vCPUs (AMD EPYC).", "r²SCAN+rVV10 single point on a slab in our DFT code, with a search for lower electronic states, 2 runs (142 to 151 atoms): 510 to 516 s each on 16 vCPUs (AMD EPYC, Intel Xeon).", "optB88-vdW single point on a slab in our DFT code, with a search for lower electronic states, 2 runs (142 to 151 atoms): 106 to 153 s each on 16 vCPUs (AMD EPYC).", "RPBE single point on a slab in our DFT code, with a search for lower electronic states, 2 runs (142 to 151 atoms): 110 to 143 s each on 16 vCPUs (AMD EPYC).", "rev-vdW-DF2 force constants of an adsorbate by finite differences in our DFT code, 2 runs (151 atoms): 1,010 to 1,361 s each on 16 vCPUs (AMD EPYC)."]}